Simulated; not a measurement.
{"formula": "ZrO2", "space_group": "P2_1/c", "property": "point defect", "of": {"defect": "Al on Zr's site"}, "method": {"name": "r²SCAN supercell at one k-point, searched from several starting structures in PBEsol, corrected for its size, and set against HSE06's band edges, with the energies of the states that are stable or nearly so from a larger supercell of 144 atoms", "program": "VASP 6.6.1, with our DFT code for the band edges and the permittivity, and pydefect 0.10.1 for the correction", "known_error": "Twenty-four acceptors' levels were 0.26 eV from measured ones on average, and mostly too deep; formation energies were 0.5 eV off for Schottky and Frenkel pairs, nearly all in halides, and a like calculation of neutral oxygen vacancies was 0.8 eV off; those tests had no larger supercell, with which 21 acceptors' error fell from 0.22 to 0.16 eV."}, "notes": ["Charges from +1 to −1 were calculated, in a supercell of 72 atoms whose images lie 9.6 Å apart. There, at one mean-value k-point, away from Γ, VASP relaxed 28 defect structures with PBEsol, and then, with r²SCAN, the best at each charge that the defect held. A relaxation stops, often at its first step in the second functional, once it is predicted to gain under 4 meV more in the first or 8 meV in the second, and that gain is counted. One that runs out of steps may have up to 50 meV left. The size correction (after Kumagai and Oba) uses a static permittivity of 17 to 23 by axis.", "This Al has no valence electron left to give once the defect's charge is −1, so at +1 the further holes are on the host's atoms, some of which may have formed a new bond. Only the nearest neighbours are listed, so longer bonds may be left out. HSE06 often makes so wide a gap too narrow, by a few tenths of an eV or, in the widest, by over 2 eV, so levels may lie further from one edge or both than is given, and one just inside the true gap may be missed. The edges' error also passes into the formation energies of charged states, and of those with a shallow or localised carrier.", "The remaining notes are on the crystal's structure and ground state.", "The gap in r²SCAN is typically 20 to 30% too narrow, by our tests."], "structure": {"cell": {"a": 5.154, "b": 5.225, "c": 5.332, "beta": 99.41}, "sites": [["Zr", "4e", 0.2239, 0.0422, 0.2903], ["O", "4e", 0.0503, 0.7427, 0.5222], ["O", "4e", 0.4313, 0.1674, 0.6551]], "relaxed_in": "r²SCAN", "starting_structure": "a measured one from the Crystallography Open Database"}, "values": {"host_band_gap_eV": 5.21, "stable_charges": [1, -1], "transition_levels": [{"charges": "+1/-1", "above_valence_band_eV": 1.14, "below_conduction_band_eV": 4.07}], "formation_energy_with_fermi_level_at_valence_band_top_eV": {"+1": 1.58, "0": 2.9, "-1": 3.86}, "formation_energy_with_fermi_level_in_mid_gap_eV": 1.25, "growth_for_these_energies": {"favours_the_defect": "most", "chemical_potentials_from_elements_at_0_K_eV": {"Al": -6.62, "Zr": -9.03}, "in_equilibrium_with": ["O₂ gas at 1000 K and 1 bar", "solid Al₂O₃ from the Materials Project"]}}, "ground_state": {"method": "r²SCAN", "program": "our DFT code", "energy_above_hull_meV_per_atom": 0, "magnetic_order": "none"}, "notes_on_the_results": {"notes": ["Aligned by the mean electrostatic potential, HSE06's valence-band top lies 0.70 eV below r²SCAN's, and its conduction-band bottom 0.36 eV above r²SCAN's, whose gap is 4.15 eV with the supercell's settings. Unless it is said below, a deep level stays put while those edges move, so its depth changes by that edge's shift.", "With r²SCAN, VASP also relaxed the states that are stable or nearly so in a larger supercell, of 144 atoms whose images lie 12.5 Å apart, and corrected them likewise. That changed their energies by +0.06 eV at +1, +0.02 eV at 0 and +0.03 eV at −1. The results include those changes, while the structures, the relaxation that follows a capture and any other state's energy are the first cell's. Counting from the valence-band top, the first cell alone gave (+1/−1) at 1.15 eV.", "The level (+1/−1) takes more than one electron at once (negative U), and there the charge 0 lies 0.18 eV higher.", "At a charge of −1, it has 6 O at 1.87 to 2.14 Å, where Zr had 7 O at 2.05 to 2.27 Å, and lies 0.3 Å off the site. At a charge of +1, it has 6 O at 1.83 to 2.30 Å, where Zr had 7 O at 2.05 to 2.27 Å, and lies 0.5 Å off the site, and one O atom has moved 1.1 Å off its site.", "The following capture's numbers are only for information, and aren't settled, since its level may in truth be shallow. At a charge of 0 the defect can capture an electron from the conduction-band bottom, which frees 4.24 eV. The atoms then move, by 1.9 amu^½ Å in mass-weighted distance, and give 1.06 eV to phonons, so the emission peaks at 3.18 eV. Of that relaxation, 0.34 eV is the correction for the cell's size, mostly for the ions' polarisation beyond it. The motion and its forces are only those within the cell. By the forces that set off that motion, the phonons' mean energy is 59 meV, and so the Huang–Rhys factor is 18. That makes the band 0.59 eV wide at half its height in the cold, and 0.65 eV at 300 K. The two states' parabolas cross 2.4 eV up, which is the classical barrier to capture without light. Any error in HSE06's gap passes into these energies. This capture is at the level (0/−1), 0.96 eV above the valence-band top and 4.24 eV below the conduction-band bottom. That isn't among the levels above, since the state at a charge of 0 misses being stable by 0.18 eV where it comes nearest. In that state, with one unpaired electron and 56% of the atoms' spin on one O, it has 6 O at 1.85 to 2.01 Å, where Zr had 7 O at 2.05 to 2.27 Å, and lies 0.3 Å off the site.", "O₂ is taken as no richer than at 1000 K and 1 bar, and all else is at 0 K. With the Fermi level less than 1.35 eV below the conduction-band bottom its energy is below zero, so it would form until it had pushed the Fermi level back."]}, "run_times": {"this_property": ["Our DFT code, r²SCAN single point (12 atoms, 72 k-points): 8 s on 4 vCPUs (AMD EPYC).", "Our DFT code, HSE06 single point with band energies (12 atoms, 40 k-points, bands at 5 k-points): 29 s on 16 vCPUs (AMD EPYC).", "Our DFT code, r²SCAN single point with band energies (12 atoms, 126 k-points, bands at 4 k-points): 7 s on 4 vCPUs (AMD EPYC).", "Our DFT code, r²SCAN DFPT Γ-point phonons, permittivity and Born charges with their ground state (12 atoms, 72 k-points, further k-points of its own for the field's response): 28 s on 16 vCPUs (Intel Xeon).", "pydefect, finite-size charge corrections, 30 runs: 1 to 4 s each on 4 vCPUs, summing to 68 s.", "Its runs, timed or not, include those on the perfect crystal, and any on an element, but not those behind its hull of competing phases."]}}